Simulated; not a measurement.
{"subject": "A step of wet etching: the Si–Si bond of SiH₂F–SiH₃, attacked in water by OH⁻ with N(CH₃)₄⁺, with 3 further water molecules", "context": "The cluster is a free molecule that stands for one site of silicon, with no lattice to hold it. The etchant is met in concentrated TMAH. Clusters and etchants are crossed systematically, so this needn't be a workable etch, and one step's rate isn't a film's etch rate.", "cluster_smiles": "F[SiH2:1][SiH3:2]", "etchant_smiles": "[OH-:3].C[N+](C)(C)C", "numbered_atoms": "1 is the centre, 2 leaves it, and 3 or an atom like it attacks. Protons on N, O, S and halogens are free to move, so the names are of the starting forms.", "total_charge": 0, "method": {"search": "A learned potential (OrbMol-v2), with a correction for the solvent that we fitted to DFT, searched at random for the complexes, intermediates and saddles, with protons passing directly or by way of the other molecules. It kept only paths on which the named etchant breaks the named bond, though a water may bind the centre too, and which leave the cluster's other bonds whole. So an attack by another of the molecules, on another bond or on a capping group may be faster. Most of that search ran on a quicker network that we taught to copy the potential, which then refined the lowest. All structures are closed shells, so no path by way of radicals, or of the solid's own electrons and holes, was searched.", "structures_and_vibrations": "B3LYP-D4 in PySCF, in a C-PCM continuum of water with SMD's radii (but at least 2 Å for metals), then converged the lowest candidates, followed each saddle downhill to both its ends by relaxations in short steps, and gave the vibrations, by differences of its forces. Its basis is def2-SVP on H to F, and def2-TZVP on heavier atoms without the main groups' f functions, with diffuse functions on N, chalcogens and halogens. Every structure, vibration and energy here is from DFT or beyond. ", "energies": "Final energies are single points by PySCF, in the def2-TZVPD basis with density fitting, in SMD's continuum of water at 25 °C, with SMD18's radii for Br and I and at least 2 Å for each metal. Elements past Kr have def2's scalar-relativistic core potentials, and there is no other relativity, no spin–orbit coupling and no counterpoise correction. The second continuum is C-PCM, with 1.2 times the van der Waals radii (1.32 Å for H, and at least 2.4 Å for metals) and no surface tensions. The values in a vacuum are on the same structures. There most ions with two or more negative charges don't bind their last electrons, which only the basis holds in. CCSD(T) is a composite estimate of its basis limit in a vacuum, with ωB97M-V's solvation energy added: Hartree–Fock in quadruple zeta, MP2's correlation extrapolated from triple and quadruple zeta (both by PySCF), and Psi4's DLPNO-CCSD(T) less its local MP2 in triple zeta, with its normal cut-offs, but for a tight one on pairs and looser ones on triples. The bases are jun-cc-pV(n+d)Z for H, B to F and Al to Cl, cc-pwCVnZ for the d block, and aug-cc-pwCVnZ less its highest diffuse shell for the heavier p block, with core potentials from Cu on. The d block's outer cores and the heavier p block's d shells are correlated, and other cores are frozen. On 14 small reactions of ours, the local approximation was 0.014 eV (0.6% of their mean size) from canonical CCSD(T) on average, and at most 0.04 eV (3%), and bound every complex a little too weakly.", "charges_and_bond_orders": "Charges, Wiberg's bond orders (both in intrinsic atomic orbitals) and frontier levels are ωB97M-V's in SMD. Atoms are numbered by their lines in that point's own structure, and angles are in degrees.", "free_energies": "A free energy adds to each method's energy the zero-point and thermal terms of a rigid rotor and harmonic oscillator, with Grimme's free-rotor entropy for soft modes, at 1 mol/L. Each state is the lowest arrangement that was found for it, with no symmetry number or entropy of conformers, so values are for one bond. Changes of conformer and of hydrogen bonds, the moves of protons away from an intermediate's centre or within the reactants' and products' complexes, and a metal's uptake of water are all taken to be fast.", "barriers_and_rates": "The barrier is the largest rise in free energy along the path, from the separate reactants, their complex, or any intermediate that is reached before that rise's top. B3LYP-D4, with estimated thermal terms, judges which minima off the path are so reached. But where such a minimum seemed deep enough to raise the barrier, and its way in lay within about 30 kJ/mol of that top, ωB97M-V at 25 °C settles it for all methods. Every method's barrier is along the path that is lowest by ωB97M-V, which needn't be its own lowest. Rates are Eyring's, with no tunnelling or recrossing. The continuum is that of pure water at 25 °C at every temperature, which is a rough stand-in for a hot or concentrated bath, and its own entropy is counted in the energy. Bringing molecules together costs a gas's entropy here, so a barrier from the separate reactants probably grows too fast with temperature, by roughly 15 kJ/mol in 100 K, and these rates give no reliable activation energy."}, "known_errors": "These calculations missed their check against measurements, in every method. On 31 measured rates of molecules in water, ωB97M-V's barriers are 13 kJ/mol (17%) off on average, which is over a hundredfold in rate. It orders 49 of 53 clearly different pairs of molecules' rates rightly, but its differences are about as far off as the measured ones are large. Against 19 etch rates of Si, Ge and their compounds, each taken as one site's barrier, it's 27 kJ/mol (30%) off, and orders only 16 of 21 clear pairs rightly, so it doesn't predict selectivities. Its 22 activation energies are 30 kJ/mol (51%) too low on average. No molecule tested an oxidation, fluoride's attack on Si, or any bond of Si or Ge but Si–O, and nothing tested HfO₂, ZrO₂, a low-k film or any III–V compound but AlN. For Si–Si and Si–H bonds, ωB97M-V's barriers are 4 kJ/mol (5%) off on average against five etch rates of silicon, in baths with no oxidant. Water's own path also runs in such a bath, so a barrier above water's doesn't mean that this etchant slows the step. In our own tests, three new searches in place of the one, with an earlier and less thorough way of following them up, moved 102 barriers by 4 kJ/mol (6%) on average, 13 of them by over 10, and by at most 26. Converging and vibrating the structures again in a triple-zeta basis on every atom moved 21 smaller cases' barriers by 1.2 kJ/mol (1.4%) on average, and by at most 4. The forces leave out the grid's response. Adding it, on a finer grid, moved 34 structures' free energies by 0.3 kJ/mol on average (0.4% of a typical barrier), and by at most 3.", "separate_reactants": {"about": "The zero of every level is the cluster alone at 1 mol/L, and the etchant together with its waters at 1 mol/L, each in the continuum. That leaves out the coming together of C₄H₁₂N⁺ and OH⁻ from a dilute bath, whose free energy is +6 kJ/mol by ωB97M-V at 1 mol/L, from three waters round each.", "cluster": {"centre": "Si2", "centre's_charge": 0.93, "centre's_neighbours": [{"atoms": "Si2–Si3", "group": "SiH₃, which leaves", "length_ang": 2.348, "bond_order": 0.98, "charge": 0.37}, {"atoms": "Si2–F1", "group": "F", "length_ang": 1.64, "bond_order": 0.6, "charge": -0.6, "hydrogen_bonds_accepted": 0, "angle_from_the_leaving_atom": 109}, {"atoms": "Si2–H4", "group": "H", "length_ang": 1.483, "bond_order": 0.92, "charge": -0.16, "angle_from_the_leaving_atom": 113}, {"atoms": "Si2–H5", "group": "H", "length_ang": 1.483, "bond_order": 0.92, "charge": -0.16, "angle_from_the_leaving_atom": 113}], "highest_filled_eV": -10.294, "lowest_empty_eV": 0.876}, "etchant_with_its_waters": {"molecules": "C₄H₁₂N⁺ + OH⁻ + 3 H₂O", "highest_filled_eV": -9.823}}, "mechanism": "associative: the centre takes a new group, and the bond breaks afterwards", "lowest_path_found": [{"point": "the reactants' complex", "molecules": "C₄H₁₂N⁺ + Si₂H₅F + OH⁻ + 3 H₂O", "free_energy_at_25_C_kJ_per_mol": {"ωB97M-V": 27.4, "PBE0-D3(BJ)": 26.3, "r²SCAN-D4": 28.4, "LC-ωPBE-D3(BJ)": 28.6, "ωB97M-V in C-PCM": 31.7}, "energy_without_thermal_terms_by_ωB97M-V_kJ_per_mol": -18.5, "centre": "Si2", "centre's_charge": 0.91, "centre's_neighbours": [{"atoms": "Si2–Si3", "group": "SiH₃, which leaves", "length_ang": 2.349, "bond_order": 0.98, "charge": 0.36}, {"atoms": "Si2–F1", "group": "F", "length_ang": 1.645, "bond_order": 0.59, "charge": -0.58, "hydrogen_bonds_accepted": 1, "angle_from_the_leaving_atom": 109}, {"atoms": "Si2–H13", "group": "H", "length_ang": 1.482, "bond_order": 0.93, "charge": -0.15, "angle_from_the_leaving_atom": 113}, {"atoms": "Si2–H14", "group": "H", "length_ang": 1.482, "bond_order": 0.92, "charge": -0.16, "angle_from_the_leaving_atom": 113}], "imaginary_modes_counted_as_real_per_cm": ["31i"]}, {"point": "held point 1", "what": "No lower saddle was found for this part, in which Si2–O4 forms. In its place this is the structure relaxed with Si2–O4 held apart, from which DFT falls to the bonded side when it's let go.", "force_left_on_that_bond_eV_per_ang": 0.06, "free_energy_at_25_C_kJ_per_mol": {"ωB97M-V": 24.5, "PBE0-D3(BJ)": 24.5, "r²SCAN-D4": 24.3, "LC-ωPBE-D3(BJ)": 23.7, "ωB97M-V in C-PCM": 29.8}, "energy_without_thermal_terms_by_ωB97M-V_kJ_per_mol": -23.8, "note": "By ωB97M-V, with the thermal terms, it lies under a neighbouring minimum, and so is no barrier from that side.", "centre": "Si2", "centre's_charge": 0.91, "centre's_neighbours": [{"atoms": "Si2–Si3", "group": "SiH₃, which leaves", "length_ang": 2.353, "bond_order": 0.98, "charge": 0.35}, {"atoms": "Si2–F1", "group": "F", "length_ang": 1.646, "bond_order": 0.59, "charge": -0.6, "hydrogen_bonds_accepted": 0, "angle_from_the_leaving_atom": 106}, {"atoms": "Si2–O4", "group": "OH", "length_ang": 3.368, "bond_order": 0.04, "charge": -0.91, "hydrogen_bonds_accepted": 3, "angle_from_the_leaving_atom": 79}, {"atoms": "Si2–H13", "group": "H", "length_ang": 1.48, "bond_order": 0.92, "charge": -0.16, "angle_from_the_leaving_atom": 114}, {"atoms": "Si2–H14", "group": "H", "length_ang": 1.48, "bond_order": 0.92, "charge": -0.16, "angle_from_the_leaving_atom": 115}]}, {"point": "intermediate 1", "what": "an adduct", "molecules": "C₄H₁₂N⁺ + Si₂H₆OF⁻ + 3 H₂O", "free_energy_at_25_C_kJ_per_mol": {"ωB97M-V": -24.7, "PBE0-D3(BJ)": -19.5, "r²SCAN-D4": -17.5, "LC-ωPBE-D3(BJ)": -21.8, "ωB97M-V in C-PCM": -32.7}, "energy_without_thermal_terms_by_ωB97M-V_kJ_per_mol": -92.4, "centre": "Si2", "centre's_charge": 0.93, "centre's_neighbours": [{"atoms": "Si2–Si3", "group": "SiH₃, which leaves", "length_ang": 2.361, "bond_order": 0.94, "charge": 0.29}, {"atoms": "Si2–F1", "group": "F", "length_ang": 1.808, "bond_order": 0.39, "charge": -0.7, "hydrogen_bonds_accepted": 0, "angle_from_the_leaving_atom": 87}, {"atoms": "Si2–O10", "group": "OH", "length_ang": 1.84, "bond_order": 0.48, "charge": -0.88, "hydrogen_bonds_accepted": 2, "angle_from_the_leaving_atom": 96}, {"atoms": "Si2–H13", "group": "H", "length_ang": 1.486, "bond_order": 0.89, "charge": -0.21, "angle_from_the_leaving_atom": 120}, {"atoms": "Si2–H14", "group": "H", "length_ang": 1.493, "bond_order": 0.9, "charge": -0.2, "angle_from_the_leaving_atom": 119}]}, {"point": "saddle 1", "what": "Between the two ends of its descents, Si2–Si3 breaks and H18 moves from O4 to Si3.", "unstable_mode_per_cm": "78i", "that_mode_mostly_changes": ["Si2–Si3", "Si3–H18"], "free_energy_at_25_C_kJ_per_mol": {"ωB97M-V": -2.7, "PBE0-D3(BJ)": 7.4, "r²SCAN-D4": 8.2, "LC-ωPBE-D3(BJ)": 19.2, "ωB97M-V in C-PCM": -12.0}, "energy_without_thermal_terms_by_ωB97M-V_kJ_per_mol": -57.1, "centre": "Si2", "centre's_charge": 1.4, "centre's_neighbours": [{"atoms": "Si2–Si3", "group": "SiH₃, which leaves", "length_ang": 3.399, "bond_order": 0.16, "charge": -0.28}, {"atoms": "Si2–F1", "group": "F", "length_ang": 1.634, "bond_order": 0.6, "charge": -0.6, "hydrogen_bonds_accepted": 0, "angle_from_the_leaving_atom": 174}, {"atoms": "Si2–O4", "group": "OH", "length_ang": 1.662, "bond_order": 0.7, "charge": -0.87, "hydrogen_bonds_accepted": 2, "angle_from_the_leaving_atom": 73}, {"atoms": "Si2–H13", "group": "H", "length_ang": 1.472, "bond_order": 0.88, "charge": -0.19, "angle_from_the_leaving_atom": 78}, {"atoms": "Si2–H14", "group": "H", "length_ang": 1.472, "bond_order": 0.88, "charge": -0.19, "angle_from_the_leaving_atom": 78}], "other_changing_bonds": [{"atoms": "Si3–H18", "length_ang": 2.461, "bond_order": 0.1}]}, {"point": "the products' complex", "molecules": "C₄H₁₂N⁺ + SiH₂OF⁻ + SiH₄ + 3 H₂O", "free_energy_at_25_C_kJ_per_mol": {"ωB97M-V": -129.7, "PBE0-D3(BJ)": -106.8, "r²SCAN-D4": -122.2, "LC-ωPBE-D3(BJ)": -113.3, "ωB97M-V in C-PCM": -138.8}, "energy_without_thermal_terms_by_ωB97M-V_kJ_per_mol": -183.7, "centre": "Si2", "centre's_charge": 1.39, "centre's_neighbours": [{"atoms": "Si2–Si3", "group": "SiH₄, which leaves", "length_ang": 3.988, "bond_order": 0, "charge": 0.58}, {"atoms": "Si2–F1", "group": "F", "length_ang": 1.65, "bond_order": 0.57, "charge": -0.62, "hydrogen_bonds_accepted": 0}, {"atoms": "Si2–O4", "group": "O", "length_ang": 1.581, "bond_order": 1.0, "charge": -1.06, "hydrogen_bonds_accepted": 2}, {"atoms": "Si2–H13", "group": "H", "length_ang": 1.489, "bond_order": 0.85, "charge": -0.23}, {"atoms": "Si2–H14", "group": "H", "length_ang": 1.489, "bond_order": 0.85, "charge": -0.23}]}], "barrier": {"at_25_C_kJ_per_mol": {"ωB97M-V": 27.4, "PBE0-D3(BJ)": 27.0, "r²SCAN-D4": 28.4, "LC-ωPBE-D3(BJ)": 41.0, "ωB97M-V in C-PCM": 31.7}, "range_over_the_methods_kJ_per_mol": 14.0, "that_range_as_percent_of_ωB97M-V's_barrier": 51, "by_ωB97M-V_it_runs": "from the separate reactants to the reactants' complex", "its_parts_by_ωB97M-V_kJ_per_mol": {"energy_in_a_vacuum": -54.3, "the_continuum": 35.8, "zero_point_energy": 2.9, "thermal_enthalpy": 5.2, "minus_T_times_entropy": 37.8}, "the_same_rise_by_the_structures'_B3LYP-D4_kJ_per_mol": 27.7}, "rates": [{"celsius": 25, "barrier_by_ωB97M-V_kJ_per_mol": 27.4, "log10_of_the_rate_per_second_with_1_mol_per_L_of_etchant_with_its_parts_together": {"ωB97M-V": 8.0, "PBE0-D3(BJ)": 8.1, "r²SCAN-D4": 7.8, "LC-ωPBE-D3(BJ)": 5.6, "ωB97M-V in C-PCM": 7.2}}, {"celsius": 80, "barrier_by_ωB97M-V_kJ_per_mol": 35.4, "log10_of_the_rate_per_second_with_1_mol_per_L_of_etchant_with_its_parts_together": {"ωB97M-V": 7.6, "PBE0-D3(BJ)": 7.8, "r²SCAN-D4": 7.5, "LC-ωPBE-D3(BJ)": 6.9, "ωB97M-V in C-PCM": 7.0}}], "net_reaction": {"about": "That bond's reaction with the neutral reagent, between separate molecules in the continuum with no explicit water, each at 1 mol/L but for water, which is pure. Against eight measured equilibria, ωB97M-V's net reactions are 28 kJ/mol (109%) too favourable for the four in which HF replaces a borate's OH, and 6 (47%) off on average for the rest.", "smiles": "F[SiH2][SiH3] + O >> O[SiH2]F + [SiH4]", "free_energy_at_25_C_kJ_per_mol": {"ωB97M-V": -121.2, "PBE0-D3(BJ)": -100.6, "r²SCAN-D4": -114.8, "LC-ωPBE-D3(BJ)": -107.1, "CCSD(T)": -116.6, "ωB97M-V in C-PCM": -125.6}, "energy_without_thermal_terms_by_ωB97M-V_kJ_per_mol": -107.8}, "other_saddles_or_held_points": {"about": "These are the structures' own B3LYP-D4 energies, with no thermal terms, above the reactants' complex. None is on the paths above.", "list": [{"between": ["the products' complex", "an intermediate with the bond broken and a new group on the centre"], "is_a_saddle": true, "energy_kJ_per_mol": -33.4, "changing_bonds_ang": ["Si–H 1.99", "O–H 1.12"]}, {"between": ["intermediate 1", "an adduct"], "is_a_saddle": true, "energy_kJ_per_mol": -13.4, "changing_bonds_ang": ["O–H 1.18", "O–H 1.53", "O–H 1.26", "O–H 1.03"]}, {"between": ["the reactants' complex", "an adduct"], "is_a_saddle": false, "energy_kJ_per_mol": 0.3, "changing_bonds_ang": ["Si–O 3.37"]}]}, "starts_in_the_search": 8126, "doubts": ["Some of these results are doubtful; see the notes after them."], "series": ["Si–SiH₃, with H or F on the centre, in which what changes is the number of F groups on the centre", "SiH₂F–SiH₃ with each etchant"], "structures_ang": {"the separate cluster": ["F 0.768 0.328 -2.106", "Si 0.997 -0.154 -0.556", "Si -1.007 0.138 0.632", "H 2.106 0.674 -0.023", "H 1.417 -1.574 -0.622", "H -2.090 -0.667 0.011", "H -0.794 -0.316 2.031", "H -1.397 1.571 0.634"], "the reactants' complex": ["F -1.873 1.623 1.316", "Si -2.777 0.480 2.079", "Si -3.935 -0.787 0.476", "O 2.306 0.108 2.312", "C 0.295 -0.684 -0.561", "N 0.289 0.107 -1.835", "C 0.414 -0.826 -3.001", "C 1.444 1.063 -1.833", "C -0.994 0.874 -1.944", "O 3.980 -0.531 0.421", "O 0.858 -2.042 2.587", "O 0.997 2.314 1.756", "H -3.688 1.225 2.980", "H -1.826 -0.327 2.878", "H -4.925 -1.634 1.190", "H -2.998 -1.652 -0.282", "H -4.644 0.118 -0.464", "H 2.789 0.268 3.135", "H -0.561 -1.368 -0.570", "H 0.217 0.013 0.280", "H 1.236 -1.242 -0.502", "H 1.358 -1.376 -2.907", "H -0.436 -1.519 -2.985", "H 0.407 -0.234 -3.924", "H 2.373 0.487 -1.756", "H 1.339 1.730 -0.969", "H 1.422 1.636 -2.767", "H -1.081 1.533 -1.073", "H -1.825 0.159 -1.965", "H -0.972 1.459 -2.870", "H 4.513 -1.260 0.768", "H 3.344 -0.287 1.180", "H -0.033 -1.739 2.808", "H 1.410 -1.190 2.500", "H 1.488 1.452 1.970", "H 0.084 2.047 1.571"], "held point 1": ["F -0.126 -4.906 0.630", "Si -0.631 -3.343 0.752", "Si -1.357 -2.726 -1.399", "O -1.664 -0.181 1.276", "C 1.750 -0.023 -0.615", "N 1.573 1.431 -0.934", "C 2.716 1.897 -1.785", "C 1.541 2.221 0.341", "C 0.286 1.632 -1.677", "O -2.216 2.359 1.610", "O 0.188 -0.183 3.112", "O -3.993 -1.326 1.073", "H 0.550 -2.586 1.223", "H -1.693 -3.356 1.782", "H -2.645 -3.398 -1.710", "H -0.335 -3.171 -2.385", "H -1.526 -1.258 -1.519", "H -1.277 -0.202 0.391", "H 2.707 -0.151 -0.097", "H 1.741 -0.590 -1.553", "H 0.926 -0.340 0.032", "H 3.648 1.744 -1.228", "H 2.723 1.310 -2.710", "H 2.574 2.961 -2.008", "H 1.411 3.280 0.090", "H 0.702 1.864 0.948", "H 2.489 2.065 0.870", "H 0.184 2.698 -1.912", "H 0.318 1.037 -2.597", "H -0.541 1.304 -1.039", "H -1.991 1.377 1.476", "H -1.356 2.798 1.682", "H -0.509 -0.215 2.373", "H 0.797 -0.907 2.909", "H -3.894 -2.216 1.440", "H -3.071 -0.901 1.158"], "intermediate 1": ["F 3.461 1.069 0.279", "Si 2.635 0.134 -1.029", "Si 2.963 -1.772 0.325", "O -2.341 -0.444 -2.348", "C -1.065 -0.545 1.262", "N -1.150 0.889 1.687", "C 0.167 1.320 2.261", "C -2.221 1.041 2.723", "C -1.480 1.740 0.496", "O 1.722 -0.740 -2.367", "O -0.399 -2.282 -1.794", "O -0.138 0.858 -3.625", "H 1.431 0.982 -0.836", "H 3.715 0.550 -1.972", "H 2.260 -1.631 1.635", "H 2.499 -3.066 -0.260", "H 4.407 -1.960 0.661", "H -2.946 -0.858 -2.982", "H -2.035 -0.845 0.849", "H -0.814 -1.155 2.137", "H -0.286 -0.635 0.498", "H 0.391 0.684 3.126", "H 0.938 1.204 1.492", "H 0.085 2.369 2.568", "H -3.175 0.723 2.287", "H -2.270 2.095 3.022", "H -1.965 0.411 3.584", "H -0.691 1.608 -0.253", "H -2.447 1.415 0.095", "H -1.531 2.786 0.820", "H 0.571 0.301 -3.220", "H 2.289 -1.276 -2.942", "H 0.418 -1.731 -1.962", "H -0.328 -2.570 -0.872", "H -1.706 -1.161 -2.097", "H -0.963 0.491 -3.246"], "saddle 1": ["F -3.281 0.424 3.401", "Si -3.277 0.093 1.801", "Si -2.911 -0.545 -1.517", "O -1.653 0.187 1.466", "C 3.066 -0.119 -1.512", "N 1.572 -0.235 -1.496", "C 0.974 1.076 -1.082", "C 1.163 -1.298 -0.521", "C 1.084 -0.599 -2.866", "O -0.108 2.497 1.961", "O 2.088 0.873 2.709", "O 0.285 -1.307 2.874", "H -4.090 1.157 1.189", "H -3.847 -1.260 1.690", "H -4.416 -0.752 -1.668", "H -2.467 -1.805 -2.253", "H -2.730 0.431 -2.675", "H -1.591 -0.013 0.490", "H 3.487 -1.086 -1.812", "H 3.404 0.149 -0.504", "H 3.347 0.660 -2.230", "H -0.117 0.972 -1.075", "H 1.339 1.322 -0.079", "H 1.282 1.842 -1.803", "H 1.525 -1.014 0.473", "H 1.609 -2.249 -0.836", "H 0.069 -1.368 -0.523", "H 1.532 -1.557 -3.152", "H -0.009 -0.683 -2.835", "H 1.386 0.190 -3.565", "H -0.505 2.957 2.716", "H -0.697 1.729 1.797", "H 1.409 1.536 2.459", "H 1.560 0.052 2.811", "H -0.427 -0.827 2.396", "H -0.058 -1.428 3.772"], "the products' complex": ["F -1.621 2.610 -0.918", "Si -2.385 1.147 -0.894", "Si -4.009 -2.485 -0.620", "O -1.423 -0.010 -0.407", "C 1.188 1.976 1.246", "N 2.215 1.343 0.355", "C 2.271 -0.130 0.629", "C 1.839 1.569 -1.079", "C 3.556 1.954 0.623", "O 0.199 -3.160 0.675", "O -0.077 -1.779 -1.778", "O -1.130 -1.038 1.975", "H -3.544 1.398 0.006", "H -2.855 0.999 -2.298", "H -3.602 -2.346 0.798", "H -5.101 -3.488 -0.716", "H -2.860 -2.940 -1.438", "H -4.506 -1.185 -1.130", "H 0.217 1.518 1.033", "H 1.478 1.799 2.289", "H 1.159 3.052 1.034", "H 1.285 -0.559 0.427", "H 3.024 -0.578 -0.030", "H 2.543 -0.278 1.680", "H 1.803 2.650 -1.263", "H 0.857 1.119 -1.254", "H 2.598 1.098 -1.715", "H 3.815 1.779 1.674", "H 3.497 3.030 0.418", "H 4.293 1.479 -0.036", "H 0.156 -2.768 -0.226", "H -0.250 -2.482 1.228", "H -0.720 -2.269 -2.312", "H -0.619 -1.071 -1.306", "H -2.003 -1.355 2.251", "H -1.286 -0.600 1.079"]}, "notes_on_the_results": {"doubts": ["The highest point of the climb is the reactants' complex, and no saddle, so the barrier is only a rough one."]}, "run_times": ["search by a learned potential (OrbMol-v2) plus a model of solvation (36 atoms): 973 s on 32 vCPUs (Intel Xeon).", "convergence of saddles, with the descents to their ends, by B3LYP-D4 in C-PCM water, in PySCF, 9 runs (36 atoms): 98 to 2,814 s each on 16 vCPUs (AMD EPYC, Intel Xeon).", "relaxation of the lowest candidates by B3LYP-D4 in C-PCM water, in PySCF, 3 runs (36 atoms): 902 to 1,335 s each on 16 vCPUs (AMD EPYC, Intel Xeon).", "vibrations by B3LYP-D4 in C-PCM water, in PySCF, 5 runs (36 atoms): 1,069 to 1,232 s each on 32 vCPUs (AMD EPYC, Intel Xeon).", "def2-TZVPD single points in PySCF, in four functionals in SMD water, and in ωB97M-V also in C-PCM and a vacuum, 8 runs (36 atoms): 992 to 1,532 s each on 8 vCPUs (AMD EPYC, Intel Xeon).", "search by a learned potential (OrbMol-v2) plus a model of solvation, 4 runs (3 to 8 atoms): 10 to 99 s each on 4 vCPUs (AMD EPYC).", "relaxation of the lowest candidates by B3LYP-D4 in C-PCM water, in PySCF, 4 runs (3 to 8 atoms): 15 to 31 s each on 4 vCPUs (AMD EPYC, Intel Xeon).", "vibrations by B3LYP-D4 in C-PCM water, in PySCF, 4 runs (3 to 8 atoms): 7 to 65 s each on 4 vCPUs (AMD EPYC).", "search by a learned potential (OrbMol-v2) plus a model of solvation (28 atoms): 2,044 s on 16 vCPUs (AMD EPYC).", "relaxation of the lowest candidates by B3LYP-D4 in C-PCM water, in PySCF (28 atoms): 419 s on 8 vCPUs (AMD EPYC).", "vibrations by B3LYP-D4 in C-PCM water, in PySCF (28 atoms): 659 s on 16 vCPUs (AMD EPYC).", "def2-TZVPD single points in PySCF, in four functionals in SMD water, and in ωB97M-V also in C-PCM and a vacuum, 5 runs (3 to 28 atoms): 18 to 758 s each on 4 vCPUs (AMD EPYC)."]}